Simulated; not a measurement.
{"formula": "CaBi2O5", "space_group": "Cmcm", "property": "Bader charges", "method": {"name": "r²SCAN, with Bader's analysis of the density", "program": "our DFT code", "known_error": "In our tests on over 100 crystals, our DFT code's and VASP's mean charges of an element differed by 0.01 e in the median, and by about 0.3 e at most, in perchlorates, where our DFT code's match a calculation with all the electrons."}, "notes": ["Sites are numbered by element in the order of the structure's list, and are given only where an element's atoms differ by 0.05 e or more.", "A Bader charge is not an oxidation state: in a salt it's usually smaller, and in an alloy it also counts how the atoms share the space.", "Our own script averages the atoms' charges, and gives any maximum of the density on a bond between two like atoms of a non-metal or metalloid to those atoms.", "Electrons between the atoms, as in an electride, count as an atom's unless the density has a maximum there.", "The values leave out spin–orbit coupling."], "caution": "The crystal's structure or ground state is in some doubt; see the notes after the results.", "structure": {"cell": {"a": 4.268, "b": 11.043, "c": 11.552}, "sites": [["Ca", "4c", 0, 0.194, 0.25], ["Bi", "8f", 0, 0.1346, 0.5679], ["O", "4c", 0, 0.7906, 0.25], ["O", "8f", 0, 0.0527, 0.1064], ["O", "8f", 0, 0.316, 0.0679]], "relaxed_in": "r²SCAN", "starting_structure": "a calculated one from the Alexandria database"}, "values": {"mean_charges_e": {"Ca": 1.62, "Bi": 2.21, "O": -1.21}, "charges_of_unlike_sites_e": {"O1": -1.25, "O2": -1.2, "O3": -1.19}, "mean_basin_volumes_Å3": {"Ca": 12.7, "Bi": 16.5, "O": 17.4}}, "ground_state": {"method": "r²SCAN", "program": "our DFT code", "energy_above_hull_meV_per_atom": 84, "magnetic_order": "none"}, "notes_on_the_results": {"notes": ["The basins leave out 2% of the cell, where the density is under 0.001 electrons per bohr³.", "The remaining notes are on the crystal's structure and ground state.", "Another structure of this formula, one from the Materials Project in space group Pbca, lies 76 meV per atom below the crystal.", "By the formula's charges, its Bi has a partly filled s shell, so in the real crystal those ions may split into two valences and open a gap. In our tests BaBiO₃, SrBiO₃ and BiO₂ were metals with one Bi site, but had gaps in lower forms with two."]}, "run_times": {"this_property": ["Our DFT code, r²SCAN single point with Bader charges (16 atoms, 384 k-points): 11 s on 16 vCPUs (AMD EPYC)."]}}